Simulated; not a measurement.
{"formula": "Lu2Si2O7", "space_group": "P4_32_12", "property": "pair of antisites", "of": {"defect": "Lu and Si on each other's sites", "ends_as": "another defect, in which an exchanged atom lies far from the site that it was given", "charge": 0}, "method": {"name": "r²SCAN supercell, relaxed in a fixed cell", "program": "dft", "known_error": "It wasn't checked against measurement; in our tests larger cells changed it by up to 0.52 eV, and may change it by more where the two atoms aren't neighbours or leave their sites."}, "notes": ["Two nearby atoms of unlike elements, from among Lu and Si, were exchanged in a supercell of 88 atoms that repeats every 9.3 Å, and all atoms were relaxed in the fixed cell.", "Only the neutral defect was calculated, though in a crystal with a gap a charged one may cost less.", "The remaining notes are on the crystal's structure and ground state.", "A real form can lie above another if it is made at high pressure or temperature. DFT can also misrank two forms, as r²SCAN puts rutile above anatase, and hcp Co above bcc.", "The gap in r²SCAN is typically 20 to 30% too narrow, by our tests."], "caution": "The crystal's structure or ground state is in some doubt; see the notes after the results.", "values": {"energy_to_exchange_two_nearby_atoms_eV": 4.89}, "structure": {"cell": {"a": 6.556, "c": 11.953}, "sites": [["Lu", "8b", 0.1247, 0.3523, 0.3841], ["Si", "8b", 0.0987, 0.1528, 0.8721], ["O", "4a", 0.185, 0.185, 0], ["O", "8b", 0.0286, 0.0684, 0.6248], ["O", "8b", 0.0535, 0.6649, 0.3238], ["O", "8b", 0.1385, 0.3058, 0.2017]], "relaxed_in": "r²SCAN", "starting_structure": "a measured one from the Crystallography Open Database"}, "ground_state": {"method": "r²SCAN", "program": "dft", "energy_above_hull_meV_per_atom": 9, "magnetic_order": "none"}, "notes_on_the_results": {"notes": ["The cheapest pair is Lu–Si (3.56 Å), whose exchange takes 4.89 eV.", "The exchanged Si ends 1.3 Å from the site that it was given, so the energy is that of what the swap turns into, and not of a plain pair of antisites. The distances that shorten by 0.4 Å or more, to under 3.6 Å, are 3 O–Si from 2.19 to 1.68 Å, 1 O–Si from 3.31 to 1.81 Å, 1 O–Si from 2.24 to 1.83 Å, 1 Lu–O from 3.38 to 2.86 Å, 1 Si–Si from 3.45 to 2.65 Å, 1 Si–Si from 3.62 to 3.06 Å and 12 more, which may include new bonds. In all, 1 Si and 1 O move by 0.8 to 1.3 Å.", "The crystal's gap in r²SCAN is 5.88 eV, and the swap leaves 4.0 electrons in it, about 0.4 eV above the valence band. Further filled levels lie up to about 0.3 eV above the valence band.", "A learned potential (PET-OMat) gave DFT its first guesses, and found no other low minimum by pushing the atoms around this pair, leaving aside any in which it goes back. Also relaxed: Lu–Si (3.45 Å), 0.05 eV higher; Lu–Si (3.49 Å), 0.27 eV higher; Lu–Si (3.11 Å), 0.55 eV higher.", "The remaining notes are on the crystal's structure and ground state.", "The crystal lies 9 meV per atom above another structure of this formula, a measured one (COD 8100597) in space group C2/m."]}, "run_times": {"this_property": ["The learned potential PET-OMat, relaxations of a supercell with an antisite pair (88 atoms, 4 defect positions): 99 s on 16 vCPUs (Intel Xeon).", "r²SCAN relaxation in a fixed cell, 5 runs (88 atoms, 8 k-points, 6 steps): 31 to 48 s each on 16 vCPUs, summing to 3.3 min.", "r²SCAN single point, 10 runs (88 atoms): from 36 s (8 k-points, spin-polarised) to 2.0 min (3×3×3 k-mesh) on 16 vCPUs, summing to 10 min.", "r²SCAN single point, 2 runs (44 atoms): 47 s (16 k-points) and 89 s (54 k-points) on 4 vCPUs (Intel Xeon).", "Together these used 4.2 vCPU-hours.", "Its runs, timed or not, include those on the perfect crystal."]}}